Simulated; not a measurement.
{"formula": "K4SnSiS6", "space_group": "P1", "property": "Mössbauer parameters", "of": {"nucleus": "119Sn"}, "method": {"name": "r²SCAN+rVV10", "program": "dft", "known_error": "In our tests its isomer shifts missed 27 measured ones by 0.12 mm/s on average, and its splittings were typically a quarter off, and too large for tin(II)."}, "notes": ["The parameters are for atoms at rest. Velocities are for the γ ray of 23.87 keV. The splitting has the sign of eQVzz, for the excited level's tabulated quadrupole moment Q of −132 mb (Stone, IAEA, INDC(NDS)-0833, 2021).", "The isomer shift is against CaSnO₃ or SnO₂, from the density at the nucleus by a straight line that is fitted to the measured shifts of 27 sites. How well it ranks similar crystals hasn't been tested.", "Spin–orbit coupling is left out, which can move the gradients at and beside Sn. In our tests it moved some heavy elements' by next to nothing, and Bi's in Bi₂Se₃ by over half.", "Where the asymmetry is near 1, the signs and Vzz's axis say little.", "The remaining notes are on the crystal's structure and ground state.", "The gap in r²SCAN+rVV10 is typically 20 to 30% too narrow, by our tests."], "structure": {"cell": {"a": 6.626, "b": 7.218, "c": 8.151, "alpha": 74.72, "beta": 71.91, "gamma": 66.56}, "sites": [["K", "1a", 0, 0, 0], ["K", "1a", 0.1807, 0.4104, 0.2538], ["K", "1a", 0.4489, 0.7441, 0.431], ["K", "1a", 0.7489, 0.6588, 0.8114], ["Sn", "1a", 0.4592, 0.2615, 0.8101], ["Si", "1a", 0.7402, 0.1398, 0.4331], ["S", "1a", 0.2525, 0.6026, 0.8415], ["S", "1a", 0.3964, 0.1488, 0.5761], ["S", "1a", 0.4701, 0.0062, 0.0545], ["S", "1a", 0.7276, 0.3653, 0.2118], ["S", "1a", 0.838, 0.2365, 0.6263], ["S", "1a", 0.9318, 0.8369, 0.4031]], "relaxed_in": "r²SCAN+rVV10", "starting_structure": "a calculated one from the Open Quantum Materials Database"}, "values": {"sites": {"Sn": {"isomer_shift_mm_per_s": 1.27, "quadrupole_splitting_mm_per_s": 1.31, "Vzz_1e21_V_per_m2": -13.9, "asymmetry": 0.93, "Vzz_axis": "at 28° to its shortest bond (to S)"}}}, "ground_state": {"method": "r²SCAN+rVV10", "program": "dft", "energy_above_hull_meV_per_atom": 7, "magnetic_order": "none"}, "notes_on_the_results": {"notes": ["By Löwdin's projections, Sn's valence shell holds 1.14 s and 2.06 p electrons, of which the p orbital along the axis of Vzz holds 0.71 electrons, and the two across it 0.67 each on average. These counts move charge from anions to cations, so they compare only between sites with like neighbours, and to about 0.03 electron. In our tests an imbalance of under 0.2 electron followed the gradient poorly. In a few test crystals an s electron was worth about +3.6 mm/s of shift, and a p electron −0.4."]}, "run_times": {"this_property": ["r²SCAN+rVV10 single point with electric field gradients (12 atoms, 120 k-points): 26 s on 16 vCPUs (Intel Xeon).", "r²SCAN+rVV10 single point (12 atoms, 120 k-points): 25 s on 16 vCPUs (Intel Xeon).", "Together these used 14 vCPU-minutes."]}}